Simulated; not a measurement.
{"formula": "InSe2", "space_group": "C2/m", "property": "infrared spectrum", "method": {"name": "r²SCAN+rVV10, from the harmonic vibrations at Γ and the Born charges, with the response to a field in r²SCAN", "program": "dft", "known_error": "In our tests of r²SCAN on 200 measured infrared and Raman lines of 41 crystals, half of the frequencies were within 1.6% and nine in ten within 7%, soft ones worst, but no intensity was compared with a measurement."}, "notes": ["By symmetry, the optical modes are 6Ag + 3Bg, seen in Raman spectra alone; and 2Au + 4Bu, seen in infrared spectra alone.", "Only a few kinds of bond are examined in naming a mode's motion, so it may also stretch others.", "The lines are at their harmonic, transverse frequencies. Stability away from Γ wasn't calculated. Intensities are areas, averaged over directions and for a mole of the formula as it's written. A relative one has the largest as 100, and is null where symmetry forbids the line. Brackets give the direction of the field that is absorbed. Only the main shares of the kinetic energy are given."], "caution": "Some of these results are doubtful; see the notes after them.", "structure": {"cell": {"a": 7.285, "b": 3.909, "c": 11.072, "beta": 96.51}, "sites": [["In", "4i", 0.0213, 0, 0.2512], ["Se", "4i", 0.3174, 0, 0.866], ["Se", "4i", 0.4055, 0, 0.4062]], "relaxed_in": "r²SCAN+rVV10", "starting_structure": "a calculated one from the Alexandria database"}, "values": {"infrared_active_lines": 6, "strongest_line_cm-1": 154, "its_intensity_km_per_mol": 232, "total_intensity_km_per_mol": 532, "highest_polar_longitudinal_frequency_cm-1": 215, "lines": [{"frequency_cm-1": 29, "symmetry": "Ag", "relative_intensity": null, "raman_active": true, "kinetic_energy": "In 56%, Se 44%"}, {"frequency_cm-1": 33, "symmetry": "Bg", "relative_intensity": null, "raman_active": true, "kinetic_energy": "In 52%, Se 48%"}, {"frequency_cm-1": 52, "symmetry": "Au (∥ b)", "relative_intensity": 0, "raman_active": false, "kinetic_energy": "Se 96%", "motion": "shifts Se₂ groups"}, {"frequency_cm-1": 74, "symmetry": "Ag", "relative_intensity": null, "raman_active": true, "kinetic_energy": "In 51%, Se 49%"}, {"frequency_cm-1": 77, "symmetry": "Bu (⊥ b)", "relative_intensity": 10, "raman_active": false, "kinetic_energy": "Se 82%, In 18%", "motion": "shifts Se₂ groups"}, {"frequency_cm-1": 85, "symmetry": "Bg", "relative_intensity": null, "raman_active": true, "kinetic_energy": "Se 99%", "motion": "turns Se₂ groups"}, {"frequency_cm-1": 149, "symmetry": "Ag", "relative_intensity": null, "raman_active": true, "kinetic_energy": "Se 98%", "motion": "turns Se₂ groups"}, {"frequency_cm-1": 151, "symmetry": "Bu (⊥ b)", "relative_intensity": 5, "raman_active": false, "kinetic_energy": "Se 94%", "motion": "shifts Se₂ groups"}, {"frequency_cm-1": 154, "symmetry": "Au (∥ b)", "relative_intensity": 100, "raman_active": false, "kinetic_energy": "In 54%, Se 46%", "motion": "stretches In–Se"}, {"frequency_cm-1": 165, "symmetry": "Bg", "relative_intensity": null, "raman_active": true, "kinetic_energy": "Se 53%, In 47%", "motion": "stretches In–Se"}, {"frequency_cm-1": 173, "symmetry": "Bu (⊥ b)", "relative_intensity": 86, "raman_active": false, "kinetic_energy": "Se 58%, In 42%", "motion": "stretches In–Se"}, {"frequency_cm-1": 180, "symmetry": "Ag", "relative_intensity": null, "raman_active": true, "kinetic_energy": "Se 59%, In 41%", "motion": "stretches In–Se"}, {"frequency_cm-1": 186, "symmetry": "Bu (⊥ b)", "relative_intensity": 28, "raman_active": false, "kinetic_energy": "Se 51%, In 49%", "motion": "stretches In–Se"}, {"frequency_cm-1": 197, "symmetry": "Ag", "relative_intensity": null, "raman_active": true, "kinetic_energy": "In 50%, Se 50%", "motion": "stretches In–Se"}, {"frequency_cm-1": 264, "symmetry": "Ag", "relative_intensity": null, "raman_active": true, "kinetic_energy": "Se 100%", "motion": "stretches Se–Se"}]}, "ground_state": {"method": "r²SCAN+rVV10", "program": "dft", "energy_above_hull_meV_per_atom": 49, "magnetic_order": "none"}, "notes_on_the_results": {"notes": ["The second strongest line, at 173 cm⁻¹, is 86% as strong as the strongest, so a small error could make them change places.", "The Born charges, as means over directions and each element's atoms, are 3.30 for In and −1.65 for Se. A line's dipole needn't follow from the mean Born charges, since their principal values run from 2.18 to 3.89 for In and from −2.61 to −0.97 for Se.", "The remaining notes are on the crystal's structure and ground state.", "In r²SCAN+rVV10, a gap as narrow as this crystal's is often half the real one, or less."]}, "run_times": {"this_property": ["r²SCAN+rVV10 finite-difference Γ-point phonons with their ground state (6 atoms, 288 k-points): 69 s on 16 vCPUs (AMD EPYC).", "r²SCAN DFPT permittivity and Born charges with their ground state (6 atoms, 288 k-points, further k-points of its own for the field's response): 70 s on 16 vCPUs (AMD EPYC).", "Together these used 37 vCPU-minutes."]}}